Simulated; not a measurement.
{"formula": "SrLaY2Ru", "space_group": "P4/mmm", "property": "relaxed structure and formation energy", "method": {"name": "r²SCAN", "program": "dft", "known_error": "On alloys and other crystals with few anions or none in our tests, it missed measured formation enthalpies by 0.05 eV per atom and volumes by 1.5% on average. Its competing phases and elements may have used any of our builds. Put on one zero, their energies agreed within 0.13 meV per atom in nine of ten, but about one magnetic run in fifty ended in another state."}, "notes": ["A learned potential took the relaxation's first steps, and DFT finished it. No distortion of lower symmetry was looked for, except any that an order of spins or orbitals brings, so the crystal may be unstable against one.", "The hull is built from a list of measured and predicted phases of these elements, in the same method. Most of those were relaxed by a learned potential and then loosely by DFT, which in a few left the potential's cell as it was.", "In our tests the cohesive energies of 22 transition metals missed by 0.4 eV per atom on average, and a compound carries its elements' errors in proportion.", "The states at the Fermi level are averaged over about 0.1 eV.", "Our list of phases has no other structure of this formula, so none was compared."], "structure": {"cell": {"a": 5.574, "c": 5.578}, "sites": [["Sr", "1a", 0, 0, 0], ["La", "1c", 0.5, 0.5, 0], ["Y", "2e", 0, 0.5, 0.5], ["Ru", "1d", 0.5, 0.5, 0.5]], "relaxed_in": "r²SCAN", "before_relaxation": {"source": "a calculated one from the Alexandria database", "space_group": "P4/mmm", "cell": {"a": 5.586, "c": 5.542}, "sites": [["Sr", "1a", 0, 0, 0], ["La", "1c", 0.5, 0.5, 0], ["Y", "2e", 0, 0.5, 0.5], ["Ru", "1d", 0.5, 0.5, 0.5]]}}, "values": {"formation_energy_eV_per_atom": -0.145, "energy_above_hull_meV_per_atom": 88, "cohesive_energy_eV_per_atom": 4.2, "band_gap_eV": 0.0, "states_at_fermi_level_per_eV_per_atom": 0.71, "unenhanced_sommerfeld_coefficient_mJ_per_K2_per_mol_of_atoms": 1.67, "density_g_per_cm3": 4.84, "volume_Å3_per_atom": 34.65, "magnetic_order": "none", "dimensions_of_bonding": 3, "is_polar": false, "nearest_neighbours_Å": {"La–Ru": 2.79, "Y–Ru": 2.79, "Sr–La": 3.94}, "neighbours": {"Sr": "4 La at 3.94 Å and 8 Y at 3.94 Å [cuboctahedron]", "La": "2 Ru at 2.79 Å (180° apart), 4 Sr at 3.94 Å and 8 Y at 3.94 Å", "Y": "2 Ru at 2.79 Å (180° apart), 4 Y at 3.94 Å, 4 Sr at 3.94 Å and 4 La at 3.94 Å", "Ru": "4 Y at 2.79 Å and 2 La at 2.79 Å"}, "lowest_mixture_of_other_formulas": [{"formula": "Y5Ru2", "space_group": "C2/c", "share_of_atoms": 0.35, "formation_energy_eV_per_atom": -0.323, "structure_is_from": "the Materials Project"}, {"formula": "La4Ru", "space_group": "I4_1/amd", "share_of_atoms": 0.25, "formation_energy_eV_per_atom": -0.244, "structure_is_from": "Alexandria"}, {"formula": "Y3Ru", "space_group": "Pnma", "share_of_atoms": 0.2, "formation_energy_eV_per_atom": -0.293, "structure_is_from": "the Materials Project"}, {"formula": "Sr", "share_of_atoms": 0.2}], "energy_above_that_mixture_meV_per_atom": 88}, "notes_on_the_results": {"notes": ["The formation energy is relative to fcc Sr (ferromagnetic in r²SCAN, unlike the real metal; the moments lower that metal by about 8 meV per Sr atom), double hcp La, hcp Y (ferromagnetic in r²SCAN, unlike the real metal; the moments lower that metal by about 40 meV per Y atom) and hcp Ru.", "No lower state came from starting with parallel or opposed spins."]}, "run_times": {"relaxation_and_ground_state": ["The learned potential PET-MAD, first guess at the structure, which DFT may not use (5 atoms): 8 s on 4 vCPUs (AMD EPYC).", "r²SCAN single point, 11 runs: from 4 s (5 atoms, 200 k-points, light settings) to 20 s (10 atoms, 100 k-points, spin-polarised, light settings) on 4 vCPUs, summing to 2.3 min.", "r²SCAN relaxation (5 atoms, 250 k-points, 6 steps): 33 s on 4 vCPUs (Intel Xeon).", "r²SCAN single point with band energies (5 atoms, 250 k-points, bands at 128 k-points): 35 s on 4 vCPUs (Intel Xeon).", "Together these used 14 vCPU-minutes."]}}